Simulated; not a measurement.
{"formula": "Ti3MoMn", "space_group": "Cmcm", "property": "Bader charges", "method": {"name": "r²SCAN, with Bader's analysis of the density", "program": "our DFT code", "known_error": "In our tests on over 100 crystals, our DFT code's and VASP's mean charges of an element differed by 0.01 e in the median, and by about 0.3 e at most, in perchlorates, where our DFT code's match a calculation with all the electrons."}, "notes": ["Sites are numbered by element in the order of the structure's list, and are given only where an element's atoms differ by 0.05 e or more.", "A Bader charge is not an oxidation state: in a salt it's usually smaller, and in an alloy it also counts how the atoms share the space.", "Our own script averages the atoms' charges, and gives any maximum of the density on a bond between two like atoms of a non-metal or metalloid to those atoms.", "Electrons between the atoms, as in an electride, count as an atom's unless the density has a maximum there.", "The remaining notes are on the crystal's structure and ground state.", "r²SCAN can give a metal moments that are too large, or that the real one lacks, and can choose the wrong order."], "caution": "The crystal's structure or ground state is in some doubt; see the notes after the results.", "values": {"mean_charges_e": {"Ti": 0.83, "Mo": -1.6, "Mn": -0.88}, "charges_of_unlike_sites_e": {"Ti1": 0.61, "Ti2": 1.09, "Ti3": 0.78}, "mean_basin_volumes_Å3": {"Ti": 12.5, "Mo": 23.7, "Mn": 18.1}}, "structure": {"cell": {"a": 4.483, "b": 15.963, "c": 4.424}, "sites": [["Ti", "4c", 0, 0.0529, 0.25], ["Ti", "4c", 0, 0.2506, 0.25], ["Ti", "4c", 0, 0.4425, 0.25], ["Mo", "4c", 0, 0.6517, 0.25], ["Mn", "4c", 0, 0.8493, 0.25]], "relaxed_in": "r²SCAN", "starting_structure": "a calculated one from the Alexandria database"}, "ground_state": {"method": "r²SCAN", "program": "our DFT code", "energy_above_hull_meV_per_atom": 30, "magnetic_order": "antiferromagnetic"}, "notes_on_the_results": {"notes": ["The remaining notes are on the crystal's structure and ground state.", "A non-collinear magnetic order, of which none was calculated, is likely to be lower.", "In its magnetic order, a distortion strains the crystal by up to 0.2% and shifts atoms by up to 0.02 Å, which is averaged out in the structure that is given."]}, "run_times": {"this_property": ["Our DFT code, r²SCAN single point with Bader charges (20 atoms, 294 k-points, spin-polarised): 81 s on 16 vCPUs (Intel Xeon)."]}}